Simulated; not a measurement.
{"series": "Ions by the loss of H from SnH2Clₙ, in the gas", "what_changes": "the number of Cl ligands, n", "about": "These values are gathered from the members' own records, and the series may have further members that aren't given here. A pair of members is compared in the methods that have both. The methods disagree on it if two put it in opposite orders, each by more than any stated margin, and it's otherwise too close to tell if one is within that margin. Signs are counted likewise. A percentage is null where the mean size is within the margin. Agreement between methods doesn't show that they're right.", "quantities": [{"quantity": "the threshold at 0 K of dissociative attachment, with the electron on what is lost, in eV", "methods_and_checks": ["A threshold is the least energy that an electron has to bring for the parts at rest, with no barrier or resonance calculated, and a negative one means that the step gives out energy. Single points in PySCF, in a triple-zeta basis with diffuse functions (quadruple zeta for CCSD(T)), on ωB97X-D3(BJ) structures, with a shared spin–orbit shift and, unless the value is vertical, zero-point energy. A member may never have been made. Each ion has the lowest form that any start reached. Other isomers weren't searched for, and may lie lower. Thresholds of attachment aren't checked against measurements."], "members": [{"member": "e⁻ + SnH2 → SnH + H⁻", "ωB97M-V": 1.82, "PBE0-D3(BJ)": 1.91, "r²SCAN-D4": 1.84, "B2GP-PLYP-D3(BJ)": 1.99, "CCSD(T)": 1.86}, {"member": "e⁻ + SnH2Cl → SnHCl + H⁻", "ωB97M-V": 0.83, "PBE0-D3(BJ)": 0.99, "r²SCAN-D4": 1.01, "B2GP-PLYP-D3(BJ)": 0.96, "CCSD(T)": 0.83}, {"member": "e⁻ + SnH2Cl2 → SnHCl2 + H⁻", "ωB97M-V": 2.27, "PBE0-D3(BJ)": 2.32, "r²SCAN-D4": 2.2, "B2GP-PLYP-D3(BJ)": 2.44, "CCSD(T)": 2.36}], "agreement": {"margin": 0.05, "all methods": {"on_each_member's_sign": {"agree": 3, "disagree": 0}, "on_each_pair's_order": {"agree": 3, "disagree": 0}}, "PBE0-D3(BJ) against ωB97M-V": {"on_each_member's_sign": {"agree": 3, "disagree": 0}, "on_each_pair's_order": {"agree": 3, "disagree": 0}, "mean_difference": 0.1, "mean_absolute_difference_as_percent_of_the_mean_size": 6.1, "mean_absolute_difference_in_changes_between_members_as_percent_of_their_mean_size": 7.6}, "r²SCAN-D4 against ωB97M-V": {"on_each_member's_sign": {"agree": 3, "disagree": 0}, "on_each_pair's_order": {"agree": 3, "disagree": 0}, "mean_difference": 0.0433, "mean_absolute_difference_as_percent_of_the_mean_size": 5.5, "mean_absolute_difference_in_changes_between_members_as_percent_of_their_mean_size": 17.4}, "B2GP-PLYP-D3(BJ) against ωB97M-V": {"on_each_member's_sign": {"agree": 3, "disagree": 0}, "on_each_pair's_order": {"agree": 3, "disagree": 0}, "mean_difference": 0.157, "mean_absolute_difference_as_percent_of_the_mean_size": 9.6, "mean_absolute_difference_in_changes_between_members_as_percent_of_their_mean_size": 2.8}, "CCSD(T) against ωB97M-V": {"on_each_member's_sign": {"agree": 3, "disagree": 0}, "on_each_pair's_order": {"agree": 3, "disagree": 0}, "mean_difference": 0.0433, "mean_absolute_difference_as_percent_of_the_mean_size": 2.6, "mean_absolute_difference_in_changes_between_members_as_percent_of_their_mean_size": 6.2}}}, {"quantity": "the threshold at 0 K of dissociative ionisation, in eV", "methods_and_checks": ["A threshold is the least energy that an electron has to bring for the parts at rest, with no barrier or resonance calculated, and a negative one means that the step gives out energy. Single points in PySCF, in a triple-zeta basis with diffuse functions (quadruple zeta for CCSD(T)), on ωB97X-D3(BJ) structures, with a shared spin–orbit shift and, unless the value is vertical, zero-point energy. A member may never have been made. Each ion has the lowest form that any start reached. Other isomers weren't searched for, and may lie lower. The check that follows covers only the members that are marked as within it. On 16 measured thresholds of dissociative ionisation (of halomethanes, three hydrides and three carbonyls), ωB97M-V is off by a mean of 0.25 eV (2.1%), which passes the limit of 3% that was set beforehand, as do its trends."], "members": [{"member": "e⁻ + SnH2 → SnH⁺ + H + 2 e⁻", "ωB97M-V": 9.85, "PBE0-D3(BJ)": 9.85, "r²SCAN-D4": 9.99, "B2GP-PLYP-D3(BJ)": 9.76, "CCSD(T)": 9.89}, {"member": "e⁻ + SnH2Cl → SnHCl⁺ (rearranged) + H + 2 e⁻", "note": "SnHCl⁺ has 1 stretched or broken Sn–H bond (3.25 Å) and 1 new Cl–H contact at a bonding distance (1.29 Å). So this value isn't comparable with an intact ion's.", "ωB97M-V": 10.08, "PBE0-D3(BJ)": 10.07, "r²SCAN-D4": 10.29, "B2GP-PLYP-D3(BJ)": 9.94, "CCSD(T)": 10.11}, {"member": "e⁻ + SnH2Cl2 → SnHCl2⁺ + H + 2 e⁻", "ωB97M-V": 11.25, "PBE0-D3(BJ)": 11.14, "r²SCAN-D4": 11.21, "B2GP-PLYP-D3(BJ)": 11.16, "CCSD(T)": 11.28}], "agreement": {"margin": 0.05, "all methods": {"on_each_member's_sign": {"agree": 3, "disagree": 0}, "on_each_pair's_order": {"agree": 3, "disagree": 0}}, "PBE0-D3(BJ) against ωB97M-V": {"on_each_member's_sign": {"agree": 3, "disagree": 0}, "on_each_pair's_order": {"agree": 3, "disagree": 0}, "mean_difference": -0.04, "mean_absolute_difference_as_percent_of_the_mean_size": 0.4, "mean_absolute_difference_in_changes_between_members_as_percent_of_their_mean_size": 7.9}, "r²SCAN-D4 against ωB97M-V": {"on_each_member's_sign": {"agree": 3, "disagree": 0}, "on_each_pair's_order": {"agree": 3, "disagree": 0}, "mean_difference": 0.103, "mean_absolute_difference_as_percent_of_the_mean_size": 1.3, "mean_absolute_difference_in_changes_between_members_as_percent_of_their_mean_size": 17.9}, "B2GP-PLYP-D3(BJ) against ωB97M-V": {"on_each_member's_sign": {"agree": 3, "disagree": 0}, "on_each_pair's_order": {"agree": 3, "disagree": 0}, "mean_difference": -0.107, "mean_absolute_difference_as_percent_of_the_mean_size": 1.0, "mean_absolute_difference_in_changes_between_members_as_percent_of_their_mean_size": 3.6}, "CCSD(T) against ωB97M-V": {"on_each_member's_sign": {"agree": 3, "disagree": 0}, "on_each_pair's_order": {"agree": 3, "disagree": 0}, "mean_difference": 0.0333, "mean_absolute_difference_as_percent_of_the_mean_size": 0.3, "mean_absolute_difference_in_changes_between_members_as_percent_of_their_mean_size": 0.7}}}, {"quantity": "the threshold at 0 K of dissociative attachment, with the electron on what remains, in eV", "methods_and_checks": ["A threshold is the least energy that an electron has to bring for the parts at rest, with no barrier or resonance calculated, and a negative one means that the step gives out energy. Single points in PySCF, in a triple-zeta basis with diffuse functions (quadruple zeta for CCSD(T)), on ωB97X-D3(BJ) structures, with a shared spin–orbit shift and, unless the value is vertical, zero-point energy. A member may never have been made. Each ion has the lowest form that any start reached. Other isomers weren't searched for, and may lie lower. Thresholds of attachment aren't checked against measurements."], "members": [{"member": "e⁻ + SnH2 → SnH⁻ + H", "ωB97M-V": 1.5, "PBE0-D3(BJ)": 1.28, "r²SCAN-D4": 1.2, "B2GP-PLYP-D3(BJ)": 1.41, "CCSD(T)": 1.41}, {"member": "e⁻ + SnH2Cl → SnHCl⁻ + H", "ωB97M-V": 0.19, "PBE0-D3(BJ)": 0.13, "r²SCAN-D4": 0.16, "B2GP-PLYP-D3(BJ)": 0.09, "CCSD(T)": 0.14}, {"member": "e⁻ + SnH2Cl2 → SnHCl2⁻ + H", "ωB97M-V": -0.21, "PBE0-D3(BJ)": -0.26, "r²SCAN-D4": -0.26, "B2GP-PLYP-D3(BJ)": -0.32, "CCSD(T)": -0.21}], "agreement": {"margin": 0.05, "all methods": {"on_each_member's_sign": {"agree": 3, "disagree": 0}, "on_each_pair's_order": {"agree": 3, "disagree": 0}}, "PBE0-D3(BJ) against ωB97M-V": {"on_each_member's_sign": {"agree": 3, "disagree": 0}, "on_each_pair's_order": {"agree": 3, "disagree": 0}, "mean_difference": -0.11, "mean_absolute_difference_as_percent_of_the_mean_size": 17.4, "mean_absolute_difference_in_changes_between_members_as_percent_of_their_mean_size": 9.9}, "r²SCAN-D4 against ωB97M-V": {"on_each_member's_sign": {"agree": 3, "disagree": 0}, "on_each_pair's_order": {"agree": 3, "disagree": 0}, "mean_difference": -0.127, "mean_absolute_difference_as_percent_of_the_mean_size": 20.0, "mean_absolute_difference_in_changes_between_members_as_percent_of_their_mean_size": 15.8}, "B2GP-PLYP-D3(BJ) against ωB97M-V": {"on_each_member's_sign": {"agree": 3, "disagree": 0}, "on_each_pair's_order": {"agree": 3, "disagree": 0}, "mean_difference": -0.1, "mean_absolute_difference_as_percent_of_the_mean_size": 15.8, "mean_absolute_difference_in_changes_between_members_as_percent_of_their_mean_size": 1.2}, "CCSD(T) against ωB97M-V": {"on_each_member's_sign": {"agree": 3, "disagree": 0}, "on_each_pair's_order": {"agree": 3, "disagree": 0}, "mean_difference": -0.0467, "mean_absolute_difference_as_percent_of_the_mean_size": 7.4, "mean_absolute_difference_in_changes_between_members_as_percent_of_their_mean_size": 5.3}}}]}